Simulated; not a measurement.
{"formula": "RbZn(HSeO3)2Cl", "space_group": "P2/c", "property": "doping limits", "method": {"name": "r²SCAN supercells of the charged native defects, at one k-point, corrected for their size, and set against HSE06's band edges", "program": "VASP 6.6.1, with our DFT code for the band edges and the permittivity, and pydefect 0.10.1 for the correction", "known_error": "Where two crystals' limits differed by 0.75 eV or more, the one with the lower value had reached the higher measured carrier density in 26 of 26 p-type pairs, mostly against three oxides, and 36 of 47 n-type ones, and in wide gaps the limits can be too hopeful by 0.7 eV or more."}, "notes": ["A limit is the Fermi level at which the first of these native defects costs nothing, and says nothing of whether a dopant dissolves or is shallow. The growth may be as rich in Cl as the element is at 0 K, and isn't limited by the hot gas.", "The remaining notes are on the crystal's structure and ground state.", "The gap in r²SCAN is typically 20 to 30% too narrow, by our tests."], "values": {"host_band_gap_eV": 5.9, "p_type_limit_above_valence_band_eV": null, "n_type_limit_below_conduction_band_eV": null, "growth_for_these_limits": "the best for each doping", "are_only_lower_bounds": true}, "structure": {"cell": {"a": 6.426, "b": 6.157, "c": 10.733, "beta": 103.28}, "sites": [["Rb", "2e", 0, 0.1628, 0.25], ["Zn", "2f", 0.5, 0.5605, 0.25], ["H", "4g", 0.0687, 0.341, 0.589], ["Se", "4g", 0.2954, 0.311, 0.9886], ["Cl", "2f", 0.5, 0.9338, 0.25], ["O", "4g", 0.0326, 0.2155, 0.926], ["O", "4g", 0.2463, 0.4523, 0.1157], ["O", "4g", 0.3135, 0.491, 0.3835]], "relaxed_in": "r²SCAN", "starting_structure": "a measured one from the Crystallography Open Database"}, "ground_state": {"method": "r²SCAN", "program": "our DFT code", "energy_above_hull_meV_per_atom": 0, "magnetic_order": "none"}, "notes_on_the_results": {"notes": ["The limits are from vacancies of Rb, Zn, H, Se, Cl and O; the vacancy of a whole HSeO₃ ion; interstitial Rb, Zn, H, Se, Cl and O; the antisites O on Rb, O on Zn, O on H, O on Se, Cl on O, Cl on Rb, Cl on Zn, Cl on H, Cl on Se, Rb on O, Rb on Cl, Zn on O, Zn on Cl, Zn on Rb, H on O, Se on O, Se on Cl, Se on Zn, Se on H, O on Cl, Rb on Se, Zn on Se, H on Zn and H on Se. Net charges are in brackets, with any spin. With its electrons paired, each is taken at its usual charges, or, if it has none, at growing charges of both signs, up to one that is too great for it, and beyond 4 only as far as its ions' full charges lead. Unpaired electrons are tried where one of those states has a level for them. A listed state needn't be the defect's stable one anywhere in the gap, and at a high charge may include carriers that the host traps beside it. No molecular ion was calculated as an interstitial. The supercell has 104 atoms, and its images lie 12.3 Å apart. There, at one mean-value k-point, away from Γ, VASP relaxed 272 defect structures with PBEsol, and then, with r²SCAN, each defect's best at each charge that it held. A relaxation stops, often at its first step in the second functional, once it is predicted to gain under 4 meV more in the first or 8 meV in the second, and that gain is counted. One that runs out of steps may have up to 50 meV left. The size correction (after Kumagai and Oba) uses a static permittivity of 4.5 to 8.0 by axis.", "Aligned by the mean electrostatic potential, HSE06's valence-band top lies 0.60 eV below r²SCAN's, and its conduction-band bottom 0.39 eV above r²SCAN's, whose gap is 4.92 eV with the supercell's settings. HSE06 can make a gap this wide too narrow, and both limits too hopeful. In our tests the limits were up to 0.7 eV too hopeful in main-group oxides and nitrides, and the gaps fell shortest in salts, while those of titanates and a tantalate were about right. The chemical potentials are bounded by the crystal's competing phases, calculated in our DFT code with r²SCAN at 0 K, and by H₂ and O₂ at 1000 K and 1 bar, with free energies from CODATA and the NIST-JANAF tables. Any lower form of its own formula is ignored.", "p-type limit: not settled, since a calculation gave no energy for interstitial Se (6+), which might pin first. The structures that did settle put it at 1.14 eV or more, counted from the valence-band top into the gap. With the Fermi level at that value, the Cl vacancy (+) and interstitial H (+) cost nothing. This is with chemical potentials, counted from the elements at 0 K, of −3.37 eV for Rb, −2.66 eV for Zn, −1.12 eV for H, 0.00 eV for Se, −1.08 eV for Cl and −1.10 eV for O, in equilibrium with O₂ gas at 1000 K and 1 bar, elemental Se, solid ZnSeO₃ from the Materials Project and solid RbCl from the Materials Project.", "In that growth, with the Fermi level at the valence-band top, the formation energies, in the order in which the donors would pin it, are −1.14 eV for the Cl vacancy (+), −1.14 eV for interstitial H (+), −2.17 eV for the O vacancy (2+), −0.86 eV for Cl on O (+), −0.83 eV for the HSeO₃ vacancy (+), −2.22 eV for Se on H (3+), −1.48 eV for interstitial Zn (2+), −1.44 eV for Se on O (2+), −1.42 eV for Se on Zn (2+), −1.25 eV for Se on H (2+, spin 1/2), −1.86 eV for Rb on O (3+), −1.11 eV for Rb on Cl (2+), −1.64 eV for Se on O (3+, spin 1/2), −0.51 eV for interstitial Rb (+), −0.48 eV for the O vacancy (+, spin 1/2), −1.52 eV for Zn on O (4+), −1.10 eV for Zn on O (3+, spin 1/2), −0.73 eV for Rb on O (2+, spin 1/2), −0.21 eV for Se on Zn (+, spin 1/2), −0.38 eV for Zn on O (2+), −0.74 eV for Se on O (4+), −0.65 eV for interstitial Se (4+), −0.45 eV for Se on Cl (3+), −0.03 eV for Zn on Rb (+), 0.29 eV for Se on Cl (2+, spin 1/2), 0.23 eV for H on O (+), 0.34 eV for Se on O (+, spin 1/2), 0.44 eV for Se on Cl (+), 1.46 eV for Cl on H (2+), 0.82 eV for Rb on O (+), 0.88 eV for interstitial Zn (+, spin 1/2), 1.05 eV for interstitial Cl (+), 3.74 eV for O on H (3+), 1.79 eV for Cl on H (+, spin 1/2), 4.37 eV for Cl on Rb (2+), 2.36 eV for O on H (+), 2.67 eV for Zn on O (+, spin 1/2), 2.77 eV for Cl on Se (+), 2.78 eV for Zn on Cl (+), 3.15 eV for Cl on Rb (+, spin 1/2), 3.18 eV for Rb on Cl (+, spin 1/2), 3.54 eV for Cl on Zn (+), 4.19 eV for O on Rb (+) and 4.57 eV for O on Zn (+, spin 1/2). Where a defect costs more at a greater charge, by these energies it never takes that charge with the Fermi level in the gap. For a lower form of interstitial Se (4+), a lower form of Zn on O (2+) and Se on O (6+) there is only a rough estimate from PBEsol, by which each would pin the Fermi level later. Around the Cl vacancy (+), one Zn atom nearby moves 1.1 Å away from the site, and then has 4 O at 1.98 to 2.06 Å and 1 Cl at 2.61 Å.", "n-type limit: not settled, since a calculation gave no energy for the Se vacancy (4−) and Rb on Se (3−), which might pin first. The structures that did settle put it at 2.63 eV or more, counted from the conduction-band bottom into the gap. With the Fermi level at that value, the H vacancy (−) costs nothing. This is with chemical potentials, counted from the elements at 0 K, of −3.20 eV for Rb, −2.40 eV for Zn, −0.97 eV for H, 0.00 eV for Se, −1.25 eV for Cl and −1.19 eV for O, in equilibrium with elemental Se, solid RbCl from the Materials Project, solid H₂O from the Materials Project, solid ZnSeO₃·2H₂O (structure by analogy) and solid Rb₂Zn₃(SeO₃)₄ (structure by analogy). The limit depends on how stable solid ZnSeO₃·2H₂O really is, for which only a predicted structure was used.", "In that growth, with the Fermi level at the conduction-band bottom, the formation energies, in the order in which the acceptors would pin it, are −2.63 eV for the H vacancy (−), −4.76 eV for the Zn vacancy (2−), −2.30 eV for the Rb vacancy (−), −2.20 eV for H on Zn (−), −3.98 eV for interstitial O (2−), −3.84 eV for H on Zn (2−, spin 1/2), −3.70 eV for Cl on H (2−), −5.04 eV for H on Se (3−), −4.92 eV for Cl on Zn (3−), −6.16 eV for Cl on H (4−), −3.07 eV for Cl on Rb (2−), −3.07 eV for Zn on Se (2−), −6.08 eV for O on Zn (4−), −4.49 eV for Se on Cl (3−), −1.46 eV for interstitial Cl (−), −1.45 eV for Se on Cl (−), −4.35 eV for Cl on H (3−, spin 1/2), −4.25 eV for O on Zn (3−, spin 1/2), −2.49 eV for Se on Cl (2−, spin 1/2), −2.44 eV for Cl on Zn (2−, spin 1/2), −2.32 eV for O on Zn (2−), −4.20 eV for Se on O (4−), −2.89 eV for Cl on Se (3−), −3.78 eV for Cl on Se (4−, spin 1/2), −2.76 eV for Se on O (3−, spin 1/2), −1.80 eV for Se on O (2−), −3.29 eV for O on Se (4−), −0.82 eV for interstitial O (−, spin 1/2), −2.40 eV for O on Rb (3−), −1.01 eV for O on Rb (2−, spin 1/2), −1.44 eV for O on Se (3−, spin 1/2), −1.41 eV for Rb on O (3−), −0.44 eV for Cl on H (−, spin 1/2), −0.43 eV for interstitial H (−), −0.42 eV for the Zn vacancy (−, spin 1/2), −0.18 eV for O on Cl (−), −0.56 eV for Rb on Cl (4−), −0.09 eV for Cl on Rb (−, spin 1/2), 0.01 eV for Zn on O (4−), 0.04 eV for Zn on O (3−, spin 1/2), 0.05 eV for Rb on Cl (3−, spin 1/2), 0.37 eV for O on Se (2−), 0.86 eV for Zn on Cl (4−, spin 1/2), 0.22 eV for Se on O (−, spin 1/2), 0.49 eV for Rb on O (2−, spin 1/2), 0.26 eV for O on H (−), 0.80 eV for Zn on Cl (3−), 0.67 eV for Zn on O (2−), 0.35 eV for Cl on Zn (−), 0.54 eV for Zn on Se (−, spin 1/2), 0.70 eV for O on Rb (−), 1.66 eV for Rb on Cl (2−), 2.19 eV for Zn on Cl (2−, spin 1/2), 1.11 eV for O on Zn (−, spin 1/2), 1.14 eV for Rb on O (−), 1.22 eV for the Cl vacancy (−), 2.18 eV for Zn on O (−, spin 1/2), 2.23 eV for Cl on Se (−), 3.18 eV for O on Se (−, spin 1/2), 3.29 eV for Rb on Cl (−, spin 1/2) and 4.36 eV for Zn on Cl (−). Where a defect costs more at a greater charge, by these energies it never takes that charge with the Fermi level in the gap. For O on H (3−), Cl on Se (5−), a lower form of Rb on O (3−) and a lower form of Zn on O (4−) there is only a rough estimate from PBEsol, by which each would pin the Fermi level later. Around the H vacancy (−), its nearest O (at first 1.00 Å away) moves about 0.25 Å outwards.", "O on Zn (2+), O on H (2+), O on Se (2+), O on Se (+), Cl on Rb (4+), Cl on Rb (3+), Cl on Zn (3+), Cl on Zn (2+), Cl on H (4+), Cl on H (3+), Cl on Se (3+), Cl on Se (2+), Rb on Cl (4+), Rb on Cl (3+), Se on Cl (5+), Se on Cl (4+), Se on Zn (4+), Se on Zn (3+), Se on H (5+) and Se on H (4+) are left out, since each doesn't hold that charge here, and takes electrons from the valence band or from distant atoms. Cl on Rb (4−) and Cl on Rb (3−) are left out, since each doesn't hold that charge here, and gives electrons to the conduction band or to distant atoms. Interstitial Se (3+), O on Rb (3+), Zn on Cl (3+), O on Se (6−), Cl on Se (2−), Rb on Cl (5−), Zn on O (5−) and H on Se (2−) are left out, since each gave no energy, so a limit may in truth lie deeper in the gap. Whether a defect holds a charge was tested only in PBEsol or r²SCAN, so a state that is left out might be held with the Fermi level between r²SCAN's band edge and HSE06's. One of the runs for each of O on Rb (+), Cl on Zn (3+), Cl on Se (3+), Zn on O (4+), Se on O (4+), Se on O (6+), O on Rb (−), O on Rb (3−), O on Se (4−), Cl on Rb (4−), Cl on Zn (2−, spin 1/2), Cl on Se (5−), Rb on O (−), Rb on O (3−), Rb on Cl (4−), Zn on O (4−), Zn on Cl (2−, spin 1/2) and Se on O (4−) gave no usable energy, so a cheaper form may have been missed. A hole or an electron in a wide orbital that is made of a band's own states is taken to move with that band's edge from r²SCAN to HSE06. The formation energies above include that change, which is 1.20 eV for O on H (3+) and 1.20 eV for Cl on Rb (2+)."]}, "run_times": {"this_property": ["Our DFT code, r²SCAN single point (26 atoms, 24 k-points): 14 s on 4 vCPUs (Intel Xeon).", "Our DFT code, HSE06 single point with band energies (26 atoms, 12 k-points, bands at 1 k-point): 61 s on 16 vCPUs (Intel Xeon).", "Our DFT code, r²SCAN single point with band energies (26 atoms, 48 k-points, bands at 4 k-points): 13 s on 16 vCPUs (Intel Xeon).", "Our DFT code, r²SCAN DFPT Γ-point phonons, permittivity and Born charges with their ground state (26 atoms, 24 k-points, further k-points of its own for the field's response): 77 s on 16 vCPUs (Intel Xeon).", "pydefect, finite-size charge corrections, 342 runs: 2 to 5 s each on 4 vCPUs, summing to 15 min.", "Our DFT code, r²SCAN DFPT permittivity and Born charges with their ground state (26 atoms, 24 k-points, further k-points of its own for the field's response): 22 s on 16 vCPUs (AMD EPYC).", "Our DFT code, RPA@r²SCAN dielectric matrix at one q-point with its ground state (26 atoms, 2 k-points, 1,724 empty bands, 150 eV screening cutoff): 92 s on 16 vCPUs (Intel Xeon).", "Our DFT code, DD-RSH-CAM single point (26 atoms, 12 k-points): 2.5 min on 16 vCPUs (Intel Xeon).", "Our DFT code, DD-RSH-CAM's screened stand-in single point with band energies (26 atoms, 12 k-points, bands at 1 k-point): 1.8 min on 16 vCPUs (Intel Xeon).", "Its runs, timed or not, include those on the perfect crystal, and any on an element, but not those behind its hull of competing phases."]}}